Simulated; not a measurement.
{"formula": "Ca2Ir3Ge", "space_group": "R-3m", "property": "Mössbauer parameters", "of": {"nucleus": "193Ir"}, "method": {"name": "r²SCAN", "program": "dft", "known_error": "These runs use's own PAW data, which differ from the ground state's."}, "notes": ["Spin–orbit coupling is left out, which can move the gradients at and beside Ir. In our tests it moved some heavy elements' by next to nothing, and Bi's in Bi₂Se₃ by over half."], "caution": "The crystal's structure or ground state is in some doubt; see the notes after the results.", "values": {"sites": {"Ir": {"isomer_shift_mm_per_s": 0.5, "quadrupole_splitting_mm_per_s": -3.53, "Vzz_1e21_V_per_m2": -22.8, "asymmetry": 0.12, "Vzz_axis": "at 43° to its shortest bond (to Ge)"}}}, "structure": {"cell": {"a": 5.496, "c": 12.188}, "sites": [["Ca", "6c", 0, 0, 0.3752], ["Ir", "9d", 0.5, 0, 0.5], ["Ge", "3a", 0, 0, 0]], "relaxed_in": "r²SCAN", "starting_structure": "a calculated one from the Alexandria database"}, "ground_state": {"method": "r²SCAN", "program": "dft", "energy_above_hull_meV_per_atom": 53, "magnetic_order": "none"}, "notes_on_the_results": {"notes": ["The parameters are for atoms at rest. Velocities are for the γ ray of 73 keV. The splitting has the sign of eQVzz, for the ground level's tabulated quadrupole moment Q of +751 mb (Stone, IAEA, INDC(NDS)-0833, 2021).", "By Löwdin's projections in the DFT code, Ir's d orbitals hold 8.13 electrons, and dxy + dx²−y² − (dxz + dyz)/2 − dz² is +0.28, with z along the axis of Vzz. These counts move charge from anions to cations, so they compare only between sites with like neighbours, and to about 0.03 electron. A positive imbalance makes Vzz more positive, but uneven p orbitals, which aren't counted, often outweigh it.", "The isomer shift is against Ir metal, from the density at the nucleus by a straight line that is fitted to the measured shifts of 7 sites. So few sites make the known error itself unsure, and five of them are complex ions, which we calculated in salts of our own choice.", "The remaining notes are on the crystal's structure and ground state.", "Spin–orbit coupling takes the ground state's density of states at the Fermi level from 0.59 to 0.86 per eV per atom. So large a change may come from a sharp peak, and is then unreliable."]}, "run_times": {"this_property": ["r²SCAN single point with electric field gradients (6 atoms, 16×16×16 k-mesh): 83 s on 4 vCPUs (Intel Xeon).", "r²SCAN single point with electric field gradients on a coarser k-mesh as a check (6 atoms, 13×13×13 k-mesh): 24 s on 4 vCPUs (Intel Xeon).", "r²SCAN single point (6 atoms, 1,024 k-points): 20 s on 4 vCPUs (AMD EPYC).", "Together these used 8.5 vCPU-minutes."]}}